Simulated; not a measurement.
{"formula": "SrZn3Sn3", "space_group": "R-3m", "property": "optical response and colour of a metal", "method": {"name": "r²SCAN", "program": "dft", "known_error": "In our tests on 21 metals, its reflectance near 633 nm missed the measured one by 4 percentage points in the median, but by 19 to 28 in copper, TiN and AuAl₂, and in an earlier test by 38 in VN."}, "notes": ["The spectrum is that of independent particles, without local fields or spin–orbit coupling. The free electrons' damping isn't calculated, but taken as 0.1 eV. The transitions between bands are smeared by 0.1 eV, and their lifetimes, which would smooth peaks and dips, are left out.", "A reflectance is a flat surface's at normal incidence, and the colour is that of its mirror reflection in daylight. They and ε are means over polarisations. The film is free-standing and has that mean ε, and the sunlight is AM1.5G. The sphere is far smaller than the wavelength, and a value for a range is a mean over photon energy.", "The lowest plasmon is taken as the first energy at which ε₁ rises through zero with an ε₂ under 2, or under 5 if that zero is sharp. The strongest peak of energy loss can lie far higher. Over 8 eV ε₁ often grazes zero, so the plasmon can be many eV wide, and another zero could have counted. Its energy hasn't been tested against measurement.", "The remaining notes are on the crystal's structure and ground state.", "r²SCAN puts grey tin, the reference for Sn, about 0.1 eV per atom too far below white tin, the metal (against the real difference in Mehl et al., arXiv:2010.07168). So a metal's formation energy can be about 0.1 eV too high for each Sn atom, as our fit to measured intermetallics also finds, with a wide scatter. That changes its energy above the hull only where elemental Sn is a competing phase."], "structure": {"cell": {"a": 6.694, "c": 26.17}, "sites": [["Sr", "6c", 0, 0, 0.1991], ["Zn", "18h", 0.1288, 0.8712, 0.6863], ["Sn", "18h", 0.1587, 0.8413, 0.5791]], "relaxed_in": "r²SCAN", "starting_structure": "a calculated one from the Alexandria database"}, "values": {"unscreened_plasma_energy_of_free_electrons_eV": 4.13, "least_unscreened_plasma_energy_over_polarisations_eV": 2.18, "polarisation_of_plasmon_and_onset": "across c", "lowest_plasmon_eV": 12.25, "interband_onset_eV": null, "reflectance_percent": {"450 nm": 66, "550 nm": 64, "633 nm": 62, "650 nm": 63}, "permittivity_at_633_nm": {"ε1": -2.9, "ε2": 22}, "interband_ε2": {"0.5 eV": 111, "0.75 eV": 56, "1 eV": 32, "1.25 eV": 21, "1.5 eV": 21, "2 eV": 21, "3 eV": 18, "5 eV": 4.6}, "plasmonic_quality_−ε1/ε2_at_633_nm": 0.13, "colour_CIELAB": {"L*": 84, "a*": 0, "b*": -2, "C*": 2}, "sunlight_absorbed_by_an_opaque_piece_percent": 34, "daylight_through_a_10_nm_film_percent": 20, "width_of_hyperbolic_range_eV": 0.18, "absorption_of_a_small_sphere_in_water_um2_per_um3": {"400 to 700 nm": 10, "700 to 1350 nm": 3.4}, "mean_interband_ε2_from_800_to_2500_nm": 41}, "ground_state": {"method": "r²SCAN", "program": "dft", "energy_above_hull_meV_per_atom": 113, "magnetic_order": "none"}, "notes_on_the_results": {"notes": ["The free electrons' plasma energy is 4.13 eV (4.8 across c and 2.2 along c). The plasmon is given for light polarised across c, where the crystal conducts best. With the transitions between bands, the lowest plasmon lies at 12.25 eV, where that polarisation's ε₁ rises through zero and ε₂, with the free electrons' part, is 0.34.", "For light polarised across c, the ε₂ of the transitions between bands is already over 1 at 0.3 eV, the lowest energy that is looked at, so no onset is given. A clear window, in which it stays under 1 just above the plasmon, is looked for only where the plasmon lies under 5 eV.", "At 633 nm, by axis, ε is −14 + 23i across c and 19 + 19i along c. Depending on the polarisation, it reflects 69% across c and 49% along c, a contrast of 20 points.", "The absorption of a small sphere of it in water has no strong, clear peak between 0.5 and 5 eV, but rises to 97 μm² per μm³ by 5 eV. The sphere's plasmon needs ε₁ near −3.5 and a small ε₂.", "From 1.07 eV to 1.25 eV the crystal is hyperbolic: ε₁ is negative for one polarisation and positive for another, and in both larger in size than ε₂. The loss matters least at 1.13 eV, where ε is −39 + 33i across c and 13 + 11i along c. Its lower end is set by the positive ε₁, and just beyond it ε is 12 + 12i along c. Its upper end is set by the negative ε₁, and just beyond it ε is −28 + 28i across c.", "The remaining notes are on the crystal's structure and ground state.", "The crystal's relaxation began in space group R-3 with 14 atoms in the primitive cell, and ended within 0.03 Å of the higher symmetry of space group R-3m."]}, "run_times": {"this_property": ["r²SCAN single point with independent-particle optics (14 atoms, 196 k-points, 193 bands, k·p interpolation between the k-points): 49 s on 16 vCPUs (Intel Xeon)."]}}